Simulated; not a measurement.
{"formula": "La3As2O7Cl", "space_group": "P4_2/mnm", "property": "band gap", "method": {"name": "HSE06, without phonons or spin–orbit coupling, but for the values that name the coupling", "program": "dft", "known_error": "In our tests on crystals other than halides to which it gave 4 to 6 eV, HSE06 missed 14 measured band gaps by 0.4 eV on average, nearly always too narrow, and 28 edges of absorption by as much, either way."}, "structure": {"cell": {"a": 13.055, "c": 5.583}, "sites": [["La", "4f", 0.2326, 0.2326, 0], ["La", "8i", 0.051, 0.6369, 0], ["As", "8i", 0.2894, 0.5213, 0], ["O", "4d", 0, 0.5, 0.25], ["O", "8i", 0.2079, 0.4142, 0], ["O", "16k", 0.0862, 0.2769, 0.2633], ["Cl", "4g", 0.1674, 0.8326, 0]], "relaxed_in": "r²SCAN", "starting_structure": "a calculated one from the Materials Project"}, "values": {"band_gap_eV": 4.34, "gap_type": "direct", "valence_top_at": "Γ", "conduction_bottom_at": "Γ", "least_direct_gap_eV": 4.34, "band_gap_with_spin_orbit_eV": 4.34}, "ground_state": {"method": "r²SCAN", "program": "dft", "energy_above_hull_meV_per_atom": 0, "band_gap_eV": 3.57, "magnetic_order": "none"}, "notes_on_the_results": {"notes": ["Spin–orbit coupling doesn't change the gap in r²SCAN on this structure, and so is taken not to change HSE06's."]}, "run_times": {"this_property": ["HSE06 single point with band energies (52 atoms, 6 k-points, bands at 4 k-points): 43 s on 32 vCPUs (AMD EPYC).", "r²SCAN+SOC single point with band energies (52 atoms, 12 k-points, with a search for the band edges over many further k-points): 85 s on 16 vCPUs (AMD EPYC).", "Together these used 46 vCPU-minutes.", "Of these, the runs added for a study of the band edges with spin–orbit coupling (methods run: r²SCAN+SOC) used 23 vCPU-minutes.", "A calculation may also rest on runs that weren't added for it."]}}